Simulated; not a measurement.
{"formula": "Tl2Ni2O5", "space_group": "P4/mmm", "property": "magnetic ground state among collinear orders", "method": {"name": "r²SCAN+U (U = 2.4 eV on Ni)", "program": "dft", "known_error": "On oxides and halides with a U in our tests, it told rightly whether a magnet has a net moment or is an antiferromagnet in 158 of 184, missed measured ordered moments by 0.3 μB on average, and gave an order to 10 of 11 that really have none. Its competing phases and elements may have used any of our builds. Put on one zero, their energies agreed within 0.13 meV per atom in nine of ten, but about one magnetic run in fifty ended in another state."}, "notes": ["The moments are spins alone, and a site's is that within a sphere whose radius is about 0.4 of its atom's shortest bond.", "A label such as O2 counts that element's sites, in the structure's order.", "The values with spin–orbit coupling rest on a further run, with no atom moved and the spins started along c. All the others leave it out."], "caution": "Some of these results are doubtful; see the notes after them.", "values": {"magnetic_order": "antiferromagnetic", "kind_of_order_is_decided_in_this_method": true, "net_moment_μB_per_formula_unit": 0.0, "site_moments_μB": {"Ni": [1.34, -1.34], "O2": [0.05, -0.05]}, "with_spin_orbit": {"sizes_of_spin_moments_μB": {"Ni": 1.34}}, "without_it_on_the_same_k_points": {"sizes_of_spin_moments_μB": {"Ni": 1.34}}, "list_of_orders": [{"order": "spins opposed in none of the Ni–Ni pairs at 3.74 Å, none at 3.77 Å and all at 3.98 Å", "energy_meV_per_magnetic_atom": -54}, {"order": "the ground state's order (spins opposed in all of the Ni–Ni pairs at 3.74 Å, none at 3.77 Å and all at 3.98 Å)", "energy_meV_per_magnetic_atom": -49}, {"order": "spins opposed in all of the Ni–Ni pairs at 3.74 Å, none at 3.77 Å and none at 3.98 Å", "energy_meV_per_magnetic_atom": -3.0}, {"order": "spins opposed in all of the Ni–Ni pairs at 3.74 Å, half at 3.77 Å and all at 3.98 Å", "energy_meV_per_magnetic_atom": 0.0}, {"order": "parallel spins", "energy_meV_per_magnetic_atom": 0}, {"order": "spins opposed in all of the Ni–Ni pairs at 3.74 Å, all at 3.77 Å and all at 3.98 Å", "energy_meV_per_magnetic_atom": 50}]}, "structure": {"cell": {"a": 3.777, "c": 7.635}, "sites": [["Tl", "1a", 0, 0, 0], ["Tl", "1b", 0, 0, 0.5], ["Ni", "2h", 0.5, 0.5, 0.2578], ["O", "1c", 0.5, 0.5, 0], ["O", "4i", 0, 0.5, 0.3095]], "relaxed_in": "r²SCAN+U (U = 2.4 eV on Ni)", "starting_structure": "a calculated one from the Open Quantum Materials Database"}, "ground_state": {"method": "r²SCAN+U", "program": "dft", "energy_above_hull_meV_per_atom": 255}, "notes_on_the_results": {"notes": ["By their coarse meshes of k-points, the list's energies can be several meV off.", "Spins are opposed in all of the Ni–Ni pairs at 3.70 Å and in none at 3.78 Å. The spins form alternating (001) layers, 3.7 to 3.9 Å apart. The pairs that O bridges at over 140° are Ni–O–Ni at 3.78 Å (156°), all parallel; and Ni–O–Ni at 3.94 Å (180°), all opposed.", "This is the lowest state found from 13 collinear starts. The list's distances and energies, per Ni, are from rougher runs with fewer k-points, on the structure relaxed from parallel spins. With the two compared states relaxed and with the full k-points, this state lies 61 meV per Ni below parallel spins. The order that is lowest in the list ends 0.6 meV per Ni above this one. The list leaves out further states, from +2.4 up.", "The electrons with a U may settle in several states, and this is the lowest that a search found in this cell.", "The crystal comes out as a metal with its U, which suits insulators: a U favours moments, and an order of charges or orbitals that would open a gap can be missed."]}}